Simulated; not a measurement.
{"formula": "Mg7Ag3", "space_group": "C2/m", "property": "Bader charges", "method": {"name": "r²SCAN, with Bader's analysis of the density", "program": "our DFT code", "known_error": "In our tests on over 100 crystals, our DFT code's and VASP's mean charges of an element differed by 0.01 e in the median, and by about 0.3 e at most, in perchlorates, where our DFT code's match a calculation with all the electrons."}, "notes": ["Sites are numbered by element in the order of the structure's list, and are given only where an element's atoms differ by 0.05 e or more.", "A Bader charge is not an oxidation state: in a salt it's usually smaller, and in an alloy it also counts how the atoms share the space.", "Our own script averages the atoms' charges, and gives any maximum of the density on a bond between two like atoms of a non-metal or metalloid to those atoms.", "Electrons between the atoms, as in an electride, count as an atom's unless the density has a maximum there."], "caution": "The crystal's structure or ground state is in some doubt; see the notes after the results.", "values": {"mean_charges_e": {"Mg": 1.36, "Ag": -3.17}, "charges_of_unlike_sites_e": {"Mg1": 1.37, "Mg2": 1.46, "Mg3": 1.24, "Mg4": 1.38, "Ag1": -2.84, "Ag2": -3.34}, "mean_basin_volumes_Å3": {"Mg": 8.3, "Ag": 45.9}}, "structure": {"cell": {"a": 14.498, "b": 4.734, "c": 5.929, "beta": 105.51}, "sites": [["Mg", "2a", 0, 0, 0], ["Mg", "4i", 0.1991, 0, 0.6955], ["Mg", "4i", 0.3796, 0, 0.0994], ["Mg", "4i", 0.4039, 0, 0.6169], ["Ag", "2c", 0, 0, 0.5], ["Ag", "4i", 0.1945, 0, 0.2099]], "relaxed_in": "r²SCAN", "starting_structure": "a calculated one from the Alexandria database"}, "ground_state": {"method": "r²SCAN", "program": "our DFT code", "energy_above_hull_meV_per_atom": 22, "magnetic_order": "none"}, "notes_on_the_results": {"notes": ["The remaining notes are on the crystal's structure and ground state.", "Learned potentials relaxed some other structures of this formula and put them higher, and DFT didn't calculate them, so one may still be lower."]}, "run_times": {"this_property": ["Our DFT code, r²SCAN single point with Bader charges (10 atoms, 540 k-points): 18 s on 16 vCPUs (AMD EPYC)."]}}